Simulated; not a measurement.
{"subject": "A step of wet etching: the Si–N bond of Si(OSi(OH)₃)(OH)₂–NHSiH₃, attacked in water by OH⁻, with 3 further water molecules", "context": "The cluster is a free molecule that stands for one site of nitride with silica on it, with no lattice to hold it. The etchant is met in TMAH, KOH and ammonia baths. Clusters and etchants are crossed systematically, so this needn't be a workable etch, and one step's rate isn't a film's etch rate.", "cluster_smiles": "O[Si](O)(O)O[Si:1](O)(O)[NH:2][SiH3]", "etchant_smiles": "[OH-:3]", "numbered_atoms": "1 is the centre, 2 leaves it, and 3 or an atom like it attacks. Protons on N, O, S and halogens are free to move, so the names are of the starting forms.", "total_charge": -1, "method": {"search": "A learned potential (OrbMol-v2), with a correction for the solvent that we fitted to DFT, searched at random for the complexes, intermediates and saddles, with protons passing directly or by way of the other molecules. It kept only paths on which the named etchant breaks the named bond, though a water may bind the centre too, and which leave the cluster's other bonds whole. So an attack by another of the molecules, on another bond or on a capping group may be faster. Most of that search ran on a quicker network that we taught to copy the potential, which then refined the lowest. All structures are closed shells, so no path by way of radicals, or of the solid's own electrons and holes, was searched.", "structures_and_vibrations": "B3LYP-D4 in PySCF, in a C-PCM continuum of water with SMD's radii (but at least 2 Å for metals), then converged the lowest candidates, followed each saddle downhill to both its ends by relaxations in short steps, and gave the vibrations, by differences of its forces. Its basis is def2-SVP on H to F, and def2-TZVP on heavier atoms without the main groups' f functions, with diffuse functions on N, chalcogens and halogens. Every structure, vibration and energy here is from DFT or beyond. ", "energies": "Final energies are single points by PySCF, in the def2-TZVPD basis with density fitting, in SMD's continuum of water at 25 °C, with SMD18's radii for Br and I and at least 2 Å for each metal. Elements past Kr have def2's scalar-relativistic core potentials, and there is no other relativity, no spin–orbit coupling and no counterpoise correction. The second continuum is C-PCM, with 1.2 times the van der Waals radii (1.32 Å for H, and at least 2.4 Å for metals) and no surface tensions. The values in a vacuum are on the same structures. There most ions with two or more negative charges don't bind their last electrons, which only the basis holds in. CCSD(T) is a composite estimate of its basis limit in a vacuum, with ωB97M-V's solvation energy added: Hartree–Fock in quadruple zeta, MP2's correlation extrapolated from triple and quadruple zeta (both by PySCF), and Psi4's DLPNO-CCSD(T) less its local MP2 in triple zeta, with its normal cut-offs, but for a tight one on pairs and looser ones on triples. The bases are jun-cc-pV(n+d)Z for H, B to F and Al to Cl, cc-pwCVnZ for the d block, and aug-cc-pwCVnZ less its highest diffuse shell for the heavier p block, with core potentials from Cu on. The d block's outer cores and the heavier p block's d shells are correlated, and other cores are frozen. On 14 small reactions of ours, the local approximation was 0.014 eV (0.6% of their mean size) from canonical CCSD(T) on average, and at most 0.04 eV (3%), and bound every complex a little too weakly.", "charges_and_bond_orders": "Charges, Wiberg's bond orders (both in intrinsic atomic orbitals) and frontier levels are ωB97M-V's in SMD. Atoms are numbered by their lines in that point's own structure, and angles are in degrees.", "free_energies": "A free energy adds to each method's energy the zero-point and thermal terms of a rigid rotor and harmonic oscillator, with Grimme's free-rotor entropy for soft modes, at 1 mol/L. Each state is the lowest arrangement that was found for it, with no symmetry number or entropy of conformers, so values are for one bond. Changes of conformer and of hydrogen bonds, the moves of protons away from an intermediate's centre or within the reactants' and products' complexes, and a metal's uptake of water are all taken to be fast.", "barriers_and_rates": "The barrier is the largest rise in free energy along the path, from the separate reactants, their complex, or any intermediate that is reached before that rise's top. B3LYP-D4, with estimated thermal terms, judges which minima off the path are so reached. But where such a minimum seemed deep enough to raise the barrier, and its way in lay within about 30 kJ/mol of that top, ωB97M-V at 25 °C settles it for all methods. Every method's barrier is along the path that is lowest by ωB97M-V, which needn't be its own lowest. Rates are Eyring's, with no tunnelling or recrossing. The continuum is that of pure water at 25 °C at every temperature, which is a rough stand-in for a hot or concentrated bath, and its own entropy is counted in the energy. Bringing molecules together costs a gas's entropy here, so a barrier from the separate reactants probably grows too fast with temperature, by roughly 15 kJ/mol in 100 K, and these rates give no reliable activation energy."}, "known_errors": "These calculations missed their check against measurements, in every method. On 31 measured rates of molecules in water, ωB97M-V's barriers are 13 kJ/mol (17%) off on average, which is over a hundredfold in rate. It orders 49 of 53 clearly different pairs of molecules' rates rightly, but its differences are about as far off as the measured ones are large. Against 19 etch rates of Si, Ge and their compounds, each taken as one site's barrier, it's 27 kJ/mol (30%) off, and orders only 16 of 21 clear pairs rightly, so it doesn't predict selectivities. Its 22 activation energies are 30 kJ/mol (51%) too low on average. No molecule tested an oxidation, fluoride's attack on Si, or any bond of Si or Ge but Si–O, and nothing tested HfO₂, ZrO₂, a low-k film or any III–V compound but AlN. For Si–N bonds, ωB97M-V's barriers are 38 kJ/mol (40%) too low on average against six etch rates of silicon nitride, and they wrongly make it faster than silica in dilute HF. Water's own path also runs in such a bath, so a barrier above water's doesn't mean that this etchant slows the step. In our own tests, three new searches in place of the one, with an earlier and less thorough way of following them up, moved 102 barriers by 4 kJ/mol (6%) on average, 13 of them by over 10, and by at most 26. Converging and vibrating the structures again in a triple-zeta basis on every atom moved 21 smaller cases' barriers by 1.2 kJ/mol (1.4%) on average, and by at most 4. The forces leave out the grid's response. Adding it, on a finer grid, moved 34 structures' free energies by 0.3 kJ/mol on average (0.4% of a typical barrier), and by at most 3.", "separate_reactants": {"about": "The zero of every level is the cluster alone at 1 mol/L, and the etchant together with its waters at 1 mol/L, each in the continuum.", "cluster": {"centre": "Si6", "centre's_charge": 1.92, "centre's_neighbours": [{"atoms": "Si6–N9", "group": "NH(Si), which leaves", "length_ang": 1.702, "bond_order": 0.79, "charge": -1.21, "hydrogen_bonds_accepted": 0}, {"atoms": "Si6–O5", "group": "O(Si)", "length_ang": 1.635, "bond_order": 0.68, "charge": -1.02, "hydrogen_bonds_accepted": 0, "angle_from_the_leaving_atom": 104}, {"atoms": "Si6–O7", "group": "OH", "length_ang": 1.637, "bond_order": 0.76, "charge": -0.91, "hydrogen_bonds_accepted": 0, "angle_from_the_leaving_atom": 115}, {"atoms": "Si6–O8", "group": "OH", "length_ang": 1.64, "bond_order": 0.75, "charge": -0.91, "hydrogen_bonds_accepted": 0, "angle_from_the_leaving_atom": 115}], "highest_filled_eV": -9.941, "lowest_empty_eV": 0.56, "imaginary_modes_counted_as_real_per_cm": ["16i"]}, "etchant_with_its_waters": {"molecules": "OH⁻ + 3 H₂O", "highest_filled_eV": -9.85}}, "mechanism": "associative: the centre takes a new group, and the bond breaks afterwards", "lowest_path_found": [{"point": "the reactants' complex", "molecules": "Si₃H₈NO₆⁻ + 4 H₂O", "free_energy_at_25_C_kJ_per_mol": {"ωB97M-V": -27.7, "PBE0-D3(BJ)": -31.2, "r²SCAN-D4": -35.6, "LC-ωPBE-D3(BJ)": -23.0, "ωB97M-V in C-PCM": -34.0}, "energy_without_thermal_terms_by_ωB97M-V_kJ_per_mol": -109.9, "centre": "Si6", "centre's_charge": 1.84, "centre's_neighbours": [{"atoms": "Si6–N9", "group": "NH(Si), which leaves", "length_ang": 1.72, "bond_order": 0.75, "charge": -1.2, "hydrogen_bonds_accepted": 0}, {"atoms": "Si6–O5", "group": "O(Si)", "length_ang": 1.663, "bond_order": 0.65, "charge": -1.03, "hydrogen_bonds_accepted": 0, "angle_from_the_leaving_atom": 102}, {"atoms": "Si6–O7", "group": "O", "length_ang": 1.603, "bond_order": 0.89, "charge": -1.04, "hydrogen_bonds_accepted": 3, "angle_from_the_leaving_atom": 116}, {"atoms": "Si6–O8", "group": "OH", "length_ang": 1.652, "bond_order": 0.74, "charge": -0.94, "hydrogen_bonds_accepted": 0, "angle_from_the_leaving_atom": 108}]}, {"point": "saddle 1", "what": "Between the two ends of its descents, Si6–O13 forms and H17 moves from O13 to O4.", "unstable_mode_per_cm": "731i", "that_mode_mostly_changes": ["O4–H17", "O13–H17"], "free_energy_at_25_C_kJ_per_mol": {"ωB97M-V": 20.2, "PBE0-D3(BJ)": 22.2, "r²SCAN-D4": 12.3, "LC-ωPBE-D3(BJ)": 27.9, "ωB97M-V in C-PCM": 12.5}, "energy_without_thermal_terms_by_ωB97M-V_kJ_per_mol": -70.4, "centre": "Si6", "centre's_charge": 1.82, "centre's_neighbours": [{"atoms": "Si6–N9", "group": "NH(Si), which leaves", "length_ang": 1.733, "bond_order": 0.76, "charge": -1.18, "hydrogen_bonds_accepted": 0}, {"atoms": "Si6–O5", "group": "O(Si)", "length_ang": 1.682, "bond_order": 0.66, "charge": -1.03, "hydrogen_bonds_accepted": 0, "angle_from_the_leaving_atom": 122}, {"atoms": "Si6–O7", "group": "OH", "length_ang": 1.706, "bond_order": 0.65, "charge": -0.89, "hydrogen_bonds_accepted": 1, "angle_from_the_leaving_atom": 123}, {"atoms": "Si6–O8", "group": "OH", "length_ang": 1.746, "bond_order": 0.6, "charge": -0.96, "hydrogen_bonds_accepted": 0, "angle_from_the_leaving_atom": 92}, {"atoms": "Si6–O13", "group": "OH₂", "length_ang": 1.904, "bond_order": 0.4, "charge": -0.78, "hydrogen_bonds_accepted": 0, "angle_from_the_leaving_atom": 86}], "other_changing_bonds": [{"atoms": "O4–H17", "length_ang": 1.23, "bond_order": 0.4}, {"atoms": "O13–H17", "length_ang": 1.193, "bond_order": 0.43}]}, {"point": "intermediate 1", "what": "an adduct", "molecules": "Si₃H₁₀NO₇⁻ + 3 H₂O", "free_energy_at_25_C_kJ_per_mol": {"ωB97M-V": -1.1, "PBE0-D3(BJ)": 4.3, "r²SCAN-D4": -1.3, "LC-ωPBE-D3(BJ)": 5.3, "ωB97M-V in C-PCM": -6.4}, "energy_without_thermal_terms_by_ωB97M-V_kJ_per_mol": -96.3, "centre": "Si6", "centre's_charge": 1.82, "centre's_neighbours": [{"atoms": "Si6–N9", "group": "NH(Si), which leaves", "length_ang": 1.76, "bond_order": 0.7, "charge": -1.17, "hydrogen_bonds_accepted": 1}, {"atoms": "Si6–O5", "group": "O(Si)", "length_ang": 1.764, "bond_order": 0.52, "charge": -1.03, "hydrogen_bonds_accepted": 0, "angle_from_the_leaving_atom": 88}, {"atoms": "Si6–O7", "group": "OH", "length_ang": 1.707, "bond_order": 0.66, "charge": -0.89, "hydrogen_bonds_accepted": 1, "angle_from_the_leaving_atom": 121}, {"atoms": "Si6–O8", "group": "OH", "length_ang": 1.701, "bond_order": 0.65, "charge": -0.87, "hydrogen_bonds_accepted": 1, "angle_from_the_leaving_atom": 121}, {"atoms": "Si6–O13", "group": "OH", "length_ang": 1.792, "bond_order": 0.55, "charge": -0.92, "hydrogen_bonds_accepted": 1, "angle_from_the_leaving_atom": 93}]}, {"point": "saddle 2", "what": "Between the two ends of its descents, H27 moves from O13 to N9.", "unstable_mode_per_cm": "1079i", "that_mode_mostly_changes": ["O13–H27", "N9–H27"], "free_energy_at_25_C_kJ_per_mol": {"ωB97M-V": 31.6, "PBE0-D3(BJ)": 28.8, "r²SCAN-D4": 16.2, "LC-ωPBE-D3(BJ)": 36.3, "ωB97M-V in C-PCM": 21.1}, "energy_without_thermal_terms_by_ωB97M-V_kJ_per_mol": -62.6, "centre": "Si6", "centre's_charge": 1.84, "centre's_neighbours": [{"atoms": "Si6–N9", "group": "NH₂(Si), which leaves", "length_ang": 1.918, "bond_order": 0.49, "charge": -1.05, "hydrogen_bonds_accepted": 0}, {"atoms": "Si6–O5", "group": "O(Si)", "length_ang": 1.663, "bond_order": 0.65, "charge": -1.03, "hydrogen_bonds_accepted": 0, "angle_from_the_leaving_atom": 91}, {"atoms": "Si6–O7", "group": "OH", "length_ang": 1.7, "bond_order": 0.65, "charge": -0.88, "hydrogen_bonds_accepted": 1, "angle_from_the_leaving_atom": 86}, {"atoms": "Si6–O8", "group": "OH", "length_ang": 1.783, "bond_order": 0.56, "charge": -0.89, "hydrogen_bonds_accepted": 1, "angle_from_the_leaving_atom": 178}, {"atoms": "Si6–O11", "group": "OH", "length_ang": 1.686, "bond_order": 0.7, "charge": -0.92, "hydrogen_bonds_accepted": 0, "angle_from_the_leaving_atom": 88}], "other_changing_bonds": [{"atoms": "N9–H27", "length_ang": 1.286, "bond_order": 0.44}, {"atoms": "O13–H27", "length_ang": 1.242, "bond_order": 0.41}]}, {"point": "intermediate 2", "what": "an adduct", "molecules": "Si₃H₁₀NO₇⁻ + 3 H₂O", "free_energy_at_25_C_kJ_per_mol": {"ωB97M-V": -0.6, "PBE0-D3(BJ)": 3.4, "r²SCAN-D4": -5.5, "LC-ωPBE-D3(BJ)": 6.3, "ωB97M-V in C-PCM": -0.5}, "energy_without_thermal_terms_by_ωB97M-V_kJ_per_mol": -100.4, "centre": "Si6", "centre's_charge": 1.86, "centre's_neighbours": [{"atoms": "Si6–N9", "group": "NH₂(Si), which leaves", "length_ang": 2.112, "bond_order": 0.33, "charge": -0.94, "hydrogen_bonds_accepted": 0}, {"atoms": "Si6–O5", "group": "O(Si)", "length_ang": 1.65, "bond_order": 0.68, "charge": -1.03, "hydrogen_bonds_accepted": 0, "angle_from_the_leaving_atom": 86}, {"atoms": "Si6–O7", "group": "OH", "length_ang": 1.673, "bond_order": 0.7, "charge": -0.91, "hydrogen_bonds_accepted": 0, "angle_from_the_leaving_atom": 82}, {"atoms": "Si6–O8", "group": "OH", "length_ang": 1.707, "bond_order": 0.66, "charge": -0.97, "hydrogen_bonds_accepted": 0, "angle_from_the_leaving_atom": 175}, {"atoms": "Si6–O12", "group": "OH", "length_ang": 1.69, "bond_order": 0.67, "charge": -0.89, "hydrogen_bonds_accepted": 1, "angle_from_the_leaving_atom": 82}]}, {"point": "saddle 3", "what": "Between the two ends of its descents, Si6–N9 breaks.", "unstable_mode_per_cm": "148i", "that_mode_mostly_changes": ["Si6–N9"], "free_energy_at_25_C_kJ_per_mol": {"ωB97M-V": -1.4, "PBE0-D3(BJ)": 4.0, "r²SCAN-D4": -5.8, "LC-ωPBE-D3(BJ)": 8.3, "ωB97M-V in C-PCM": -1.5}, "energy_without_thermal_terms_by_ωB97M-V_kJ_per_mol": -98.5, "note": "By ωB97M-V, with the thermal terms, it lies under a neighbouring minimum, and so is no barrier from that side.", "centre": "Si6", "centre's_charge": 1.89, "centre's_neighbours": [{"atoms": "Si6–N9", "group": "NH₂(Si), which leaves", "length_ang": 2.351, "bond_order": 0.22, "charge": -0.96, "hydrogen_bonds_accepted": 0}, {"atoms": "Si6–O5", "group": "O(Si)", "length_ang": 1.631, "bond_order": 0.71, "charge": -1.03, "hydrogen_bonds_accepted": 0, "angle_from_the_leaving_atom": 83}, {"atoms": "Si6–O7", "group": "OH", "length_ang": 1.66, "bond_order": 0.72, "charge": -0.91, "hydrogen_bonds_accepted": 0, "angle_from_the_leaving_atom": 79}, {"atoms": "Si6–O8", "group": "OH", "length_ang": 1.683, "bond_order": 0.69, "charge": -0.96, "hydrogen_bonds_accepted": 0, "angle_from_the_leaving_atom": 175}, {"atoms": "Si6–O12", "group": "OH", "length_ang": 1.678, "bond_order": 0.68, "charge": -0.89, "hydrogen_bonds_accepted": 1, "angle_from_the_leaving_atom": 78}]}, {"point": "the products' complex", "molecules": "Si₂H₅O₇⁻ + SiH₅N + 3 H₂O", "free_energy_at_25_C_kJ_per_mol": {"ωB97M-V": -51.2, "PBE0-D3(BJ)": -54.0, "r²SCAN-D4": -62.2, "LC-ωPBE-D3(BJ)": -44.7, "ωB97M-V in C-PCM": -53.9}, "energy_without_thermal_terms_by_ωB97M-V_kJ_per_mol": -140.0, "centre": "Si6", "centre's_charge": 1.92, "centre's_neighbours": [{"atoms": "Si6–N9", "group": "NH₂(Si), which leaves", "length_ang": 3.708, "bond_order": 0, "charge": -1.0, "hydrogen_bonds_accepted": 1}, {"atoms": "Si6–O5", "group": "O(Si)", "length_ang": 1.629, "bond_order": 0.72, "charge": -1.03, "hydrogen_bonds_accepted": 0}, {"atoms": "Si6–O7", "group": "OH", "length_ang": 1.637, "bond_order": 0.76, "charge": -0.94, "hydrogen_bonds_accepted": 0}, {"atoms": "Si6–O8", "group": "OH", "length_ang": 1.632, "bond_order": 0.77, "charge": -0.95, "hydrogen_bonds_accepted": 0}, {"atoms": "Si6–O11", "group": "OH", "length_ang": 1.637, "bond_order": 0.76, "charge": -0.95, "hydrogen_bonds_accepted": 0}]}], "barrier": {"at_25_C_kJ_per_mol": {"ωB97M-V": 59.3, "PBE0-D3(BJ)": 59.9, "r²SCAN-D4": 51.9, "LC-ωPBE-D3(BJ)": 59.4, "ωB97M-V in C-PCM": 55.1}, "range_over_the_methods_kJ_per_mol": 8.0, "that_range_as_percent_of_ωB97M-V's_barrier": 13, "by_ωB97M-V_it_runs": "from the reactants' complex to saddle 2", "its_parts_by_ωB97M-V_kJ_per_mol": {"energy_in_a_vacuum": 43.6, "the_continuum": 3.6, "zero_point_energy": 0.7, "thermal_enthalpy": -8.6, "minus_T_times_entropy": 19.9}, "the_same_rise_by_the_structures'_B3LYP-D4_kJ_per_mol": 73.8}, "rates": [{"celsius": 25, "barrier_by_ωB97M-V_kJ_per_mol": 59.3, "log10_of_the_rate_per_second_with_1_mol_per_L_of_etchant": {"ωB97M-V": 2.4, "PBE0-D3(BJ)": 2.3, "r²SCAN-D4": 3.7, "LC-ωPBE-D3(BJ)": 2.4, "ωB97M-V in C-PCM": 3.1}, "log10_of_the_dilute_rate_constant_from_the_separate_reactants_by_ωB97M-V_L_per_mol_s": 7.3}, {"celsius": 80, "barrier_by_ωB97M-V_kJ_per_mol": 62.0, "log10_of_the_rate_per_second_with_1_mol_per_L_of_etchant": {"ωB97M-V": 3.7, "PBE0-D3(BJ)": 3.6, "r²SCAN-D4": 4.8, "LC-ωPBE-D3(BJ)": 3.7, "ωB97M-V in C-PCM": 4.3}}], "net_reaction": {"about": "That bond's reaction with the neutral reagent, between separate molecules in the continuum with no explicit water, each at 1 mol/L but for water, which is pure. Against eight measured equilibria, ωB97M-V's net reactions are 28 kJ/mol (109%) too favourable for the four in which HF replaces a borate's OH, and 6 (47%) off on average for the rest.", "smiles": "O + O[Si](O)(O)O[Si](O)(O)N[SiH3] >> N[SiH3] + O[Si](O)(O)O[Si](O)(O)O", "free_energy_at_25_C_kJ_per_mol": {"ωB97M-V": -32.7, "PBE0-D3(BJ)": -29.1, "r²SCAN-D4": -35.7, "LC-ωPBE-D3(BJ)": -27.0, "CCSD(T)": -32.6, "ωB97M-V in C-PCM": -38.5}, "energy_without_thermal_terms_by_ωB97M-V_kJ_per_mol": -17.8}, "other_saddles_or_held_points": {"about": "These are the structures' own B3LYP-D4 energies, with no thermal terms, above the reactants' complex. None is on the paths above.", "list": [{"between": ["the products' complex", "an adduct"], "is_a_saddle": true, "energy_kJ_per_mol": 43.8, "changing_bonds_ang": ["Si–N 2.36"]}, {"between": ["the reactants' complex", "the products' complex"], "is_a_saddle": true, "energy_kJ_per_mol": 73.1, "changing_bonds_ang": ["O–H 1.28", "Si–N 2.03", "Si–O 1.92", "O–H 1.15"]}, {"between": ["the products' complex", "intermediate 1"], "is_a_saddle": true, "energy_kJ_per_mol": 75.9, "changing_bonds_ang": ["Si–N 1.95", "N–H 1.28", "O–H 1.24"]}]}, "starts_in_the_search": 9728, "series": ["Si(OH)₂R–NHSiH₃, in which what changes is the group R on the centre", "Si(OSi(OH)₃)(OH)₂–NHSiH₃ with each etchant"], "structures_ang": {"the separate cluster": ["O -2.575 -1.842 -0.080", "Si -1.360 -1.075 -0.852", "O -0.640 -1.980 -2.007", "O -1.985 0.238 -1.595", "O -0.277 -0.688 0.290", "Si 0.190 0.273 1.528", "O 0.645 -0.624 2.820", "O -1.072 1.108 2.158", "N 1.421 1.245 0.867", "Si 2.025 1.239 -0.762", "H -3.312 -2.202 -0.596", "H -0.121 -2.755 -1.745", "H -1.404 0.783 -2.149", "H 1.427 -1.189 2.734", "H -1.462 1.815 1.622", "H 1.875 1.906 1.500", "H 2.972 2.371 -0.892", "H 2.731 -0.025 -1.098", "H 0.921 1.402 -1.743"], "the reactants' complex": ["O 2.898 0.893 -0.191", "Si 2.023 0.170 -1.362", "O 2.179 -1.460 -1.372", "O 2.679 0.745 -2.749", "O 0.449 0.573 -1.247", "Si -0.871 0.484 -0.239", "O -0.467 -0.256 1.124", "O -2.081 -0.326 -1.018", "N -1.342 2.133 -0.105", "Si -0.506 3.513 -0.722", "O 1.682 0.790 2.203", "O 0.561 -2.579 0.507", "O -2.378 -1.460 2.540", "O -1.851 -3.072 -0.733", "H 2.506 0.906 0.725", "H 1.649 -1.962 -0.699", "H 2.402 0.348 -3.587", "H 1.457 1.665 2.553", "H -2.066 -1.309 -0.927", "H -2.187 2.331 0.430", "H -0.430 3.523 -2.207", "H -1.248 4.723 -0.283", "H 0.890 3.608 -0.220", "H 0.812 0.406 1.862", "H 0.191 -1.706 0.864", "H 0.948 -3.047 1.261", "H -1.672 -0.997 2.003", "H -2.738 -2.128 1.939", "H -2.496 -3.435 -0.106", "H -0.993 -3.074 -0.246"], "saddle 1": ["O 0.731 -1.548 -3.394", "Si 0.327 -1.416 -1.803", "O 0.315 -2.952 -1.204", "O -1.084 -0.644 -1.658", "O 1.450 -0.537 -0.995", "Si 1.503 0.537 0.298", "O 0.955 -0.133 1.768", "O 3.189 0.241 0.638", "N 1.792 2.231 0.077", "Si 0.644 3.452 -0.318", "O -2.315 0.635 1.892", "O -0.426 -2.543 1.428", "O -0.326 0.956 -0.024", "O -2.760 -1.523 0.245", "H 1.486 -2.110 -3.625", "H 0.110 -2.973 -0.236", "H -0.802 0.237 -0.848", "H 1.696 -0.374 2.344", "H 3.433 -0.691 0.554", "H 2.762 2.532 0.149", "H 1.420 4.726 -0.405", "H -0.028 3.285 -1.633", "H -0.410 3.677 0.706", "H -2.640 -0.123 1.352", "H 0.038 -1.693 1.610", "H -1.331 -2.275 1.160", "H -0.930 0.929 0.753", "H -2.992 1.321 1.797", "H -3.566 -1.960 -0.065", "H -2.239 -1.266 -0.565"], "intermediate 1": ["O 0.456 3.770 0.531", "Si 0.914 2.503 -0.420", "O 0.397 2.896 -1.934", "O 2.551 2.451 -0.334", "O 0.251 1.106 0.015", "Si -0.572 -0.294 -0.672", "O -1.123 0.673 -1.966", "O 0.927 -1.081 -0.830", "N -1.501 -0.416 0.818", "Si -1.717 0.906 1.919", "O -0.764 -4.014 0.110", "O 3.394 -0.041 -0.944", "O -1.341 -1.757 -1.365", "O 0.038 -2.359 2.317", "H 0.829 3.816 1.423", "H -0.235 2.202 -2.241", "H 2.953 1.576 -0.578", "H -1.565 0.174 -2.666", "H 0.856 -1.965 -1.218", "H -2.260 -1.097 0.817", "H -0.524 1.182 2.755", "H -2.153 2.176 1.286", "H -2.810 0.494 2.848", "H -0.440 -3.587 0.929", "H 2.492 -0.461 -0.925", "H 3.693 -0.126 -1.862", "H -2.305 -1.707 -1.428", "H -1.002 -3.243 -0.461", "H 0.981 -2.147 2.245", "H -0.419 -1.629 1.830"], "saddle 2": ["O 0.039 1.569 -3.276", "Si -0.636 0.704 -2.065", "O -1.403 -0.575 -2.741", "O -1.692 1.684 -1.269", "O 0.501 0.162 -1.045", "Si 1.028 0.102 0.530", "O -0.027 0.494 1.804", "O 1.601 1.786 0.402", "N 0.369 -1.689 0.709", "Si 0.169 -2.364 2.320", "O 2.580 -0.499 0.800", "O -2.680 0.228 0.845", "O -1.827 -1.922 -0.522", "O 1.986 2.958 -1.976", "H 0.764 2.162 -2.947", "H -1.648 -1.232 -2.018", "H -2.146 1.261 -0.495", "H 0.011 1.426 2.062", "H 2.075 2.135 1.169", "H 0.991 -2.293 0.163", "H -1.179 -2.037 2.838", "H 1.191 -1.889 3.284", "H 0.283 -3.844 2.227", "H 3.268 0.177 0.721", "H -2.534 -0.639 0.376", "H -1.850 0.332 1.359", "H -0.749 -1.826 0.087", "H -2.153 -2.827 -0.414", "H 1.794 3.900 -1.858", "H 1.875 2.553 -1.069"], "intermediate 2": ["O 1.476 1.241 2.586", "Si 1.221 0.788 1.011", "O 0.517 2.110 0.289", "O 2.577 0.324 0.331", "O 0.092 -0.409 1.046", "Si -0.986 -1.259 0.131", "O -2.320 -1.948 0.869", "O -0.128 -2.730 0.022", "N -2.207 0.463 0.221", "Si -2.891 0.864 1.820", "O 2.615 -2.244 -0.249", "O -1.006 -0.904 -1.521", "O 0.194 1.487 -2.379", "O 2.863 0.786 -2.236", "H 0.689 1.448 3.111", "H 0.388 2.025 -0.687", "H 2.624 -1.259 -0.027", "H -2.182 -2.884 1.077", "H 0.842 -2.611 -0.095", "H -2.954 0.342 -0.471", "H -1.965 0.431 2.883", "H -4.200 0.191 1.940", "H -3.076 2.333 1.903", "H 2.890 -2.295 -1.176", "H -0.266 0.642 -2.176", "H -0.572 -1.598 -2.041", "H 1.145 1.238 -2.471", "H -1.628 1.234 -0.126", "H 2.796 0.643 -1.237", "H 3.450 1.549 -2.347"], "saddle 3": ["O 1.428 1.131 2.630", "Si 1.205 0.750 1.032", "O 0.519 2.101 0.356", "O 2.570 0.307 0.357", "O 0.079 -0.451 0.997", "Si -0.917 -1.371 0.088", "O -2.267 -1.999 0.820", "O -0.044 -2.804 -0.042", "N -2.296 0.531 0.185", "Si -2.841 1.019 1.786", "O 2.659 -2.255 -0.236", "O -1.024 -0.942 -1.531", "O 0.156 1.493 -2.318", "O 2.831 0.800 -2.210", "H 0.626 1.308 3.145", "H 0.359 2.028 -0.616", "H 2.652 -1.270 -0.009", "H -2.163 -2.937 1.042", "H 0.930 -2.671 -0.136", "H -3.074 0.329 -0.449", "H -1.752 0.827 2.768", "H -4.012 0.187 2.144", "H -3.242 2.450 1.809", "H 2.974 -2.301 -1.150", "H -0.296 0.640 -2.135", "H -0.630 -1.614 -2.109", "H 1.109 1.252 -2.420", "H -1.728 1.250 -0.269", "H 2.776 0.644 -1.213", "H 3.410 1.568 -2.319"], "the products' complex": ["O 2.068 -0.837 2.186", "Si 0.717 0.013 1.735", "O 0.885 1.509 2.421", "O -0.652 -0.654 2.176", "O 0.820 0.211 0.095", "Si 0.595 -0.465 -1.370", "O 1.599 -1.736 -1.601", "O 1.002 0.592 -2.545", "N -0.511 2.906 -2.449", "Si -0.738 3.408 -0.789", "O -0.967 -0.932 -1.521", "O -2.622 -0.361 0.506", "O -0.769 -3.221 1.563", "O 1.776 -3.198 0.693", "H 2.147 -1.715 1.754", "H 1.661 2.030 2.167", "H -1.893 -0.420 1.210", "H 1.702 -2.354 -0.836", "H 0.462 1.437 -2.557", "H 0.016 3.563 -3.031", "H -1.446 4.710 -0.651", "H -1.537 2.365 -0.111", "H 0.601 3.539 -0.169", "H -1.370 2.672 -2.953", "H -2.870 0.575 0.476", "H -1.612 -0.700 -0.797", "H -1.391 -3.284 0.823", "H -0.763 -2.244 1.818", "H 0.841 -3.367 0.992", "H 2.247 -4.041 0.764"]}, "run_times": ["search by a learned potential (OrbMol-v2) plus a model of solvation (30 atoms): 750 s on 32 vCPUs (AMD EPYC).", "convergence of saddles, with the descents to their ends, by B3LYP-D4 in C-PCM water, in PySCF, 7 runs (30 atoms): 727 to 1,105 s each on 16 vCPUs (AMD EPYC, Intel Xeon).", "relaxation of the lowest candidates by B3LYP-D4 in C-PCM water, in PySCF, 4 runs (30 atoms): 454 to 631 s each on 16 vCPUs (AMD EPYC, Intel Xeon).", "vibrations by B3LYP-D4 in C-PCM water, in PySCF, 7 runs (30 atoms): 670 to 1,209 s each on 32 vCPUs (AMD EPYC, Intel Xeon).", "search by a learned potential (OrbMol-v2) plus a model of solvation, 3 runs (11 to 19 atoms): 152 to 298 s each on 16 vCPUs (AMD EPYC).", "relaxation of the lowest candidates by B3LYP-D4 in C-PCM water, in PySCF, 2 runs (15 to 19 atoms): 308 to 333 s each on 8 vCPUs (AMD EPYC, Intel Xeon).", "vibrations by B3LYP-D4 in C-PCM water, in PySCF, 2 runs (15 to 19 atoms): 172 to 496 s each on 16 vCPUs (AMD EPYC).", "relaxation of the lowest candidates by B3LYP-D4 in C-PCM water, in PySCF, 3 runs (3 to 11 atoms): 17 to 108 s each on 4 vCPUs (AMD EPYC).", "vibrations by B3LYP-D4 in C-PCM water, in PySCF, 3 runs (3 to 11 atoms): 7 to 101 s each on 4 vCPUs (AMD EPYC).", "search by a learned potential (OrbMol-v2) plus a model of solvation, 2 runs (3 to 7 atoms): 10 to 22 s each on 4 vCPUs (AMD EPYC).", "def2-TZVPD single points in PySCF, in four functionals in SMD water, and in ωB97M-V also in C-PCM and a vacuum, 7 runs (30 atoms): 650 to 1,258 s each on 8 vCPUs (AMD EPYC, Intel Xeon).", "def2-TZVPD single points in PySCF, in four functionals in SMD water, and in ωB97M-V also in C-PCM and a vacuum, 5 runs (3 to 19 atoms): 18 to 468 s each on 4 vCPUs (AMD EPYC)."]}